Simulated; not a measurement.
{"formula": "CeIr2B2", "space_group": "Fddd", "property": "orbital make-up of the electronic states", "method": {"name": "r²SCAN, with Löwdin's projections of the states", "program": "our DFT code", "known_error": "In our tests on 61 crystals, our DFT code and VASP agreed within 0.05 eV on a centre and 1 point on a share nine times in ten, but another choice of orbitals often changes a share by 10 to 60% of itself, and typically moves a centre by 0.1 eV, or by 0.3 for an early metal's d and 0.7 for a metal's p."}, "notes": ["Our DFT code projects the states on free atoms' orbitals, made orthogonal by Löwdin's method, and our own script averages over energy, so counts and shares are approximate.", "A shell's centre is the mean energy of the middle 80% of its filled states, over all its element's atoms, and its marks are the means around their 10% and 90% points. Its count includes its share of the bonds, so a formally empty shell has one too.", "Energies are from the Fermi level, and states are counted down to −12 eV, or −17 for Ce 5d and B 2p. A shell may have gaps between its marks, so its centre is a mean and needn't be a level. Weight in a distant band can pull a mark far out, and the centre too.", "Densities of states are of both spins, and are converged to about 5%, except beside narrow peaks and in dips. Those at the Fermi level are averaged over about 0.1 eV, so beside a steep edge they take in its tail.", "The rest of the states lies in shells that aren't named, such as most elements' outer s, or in no orbital, as between the atoms. Most metals' empty p shells aren't projected on, so their neighbours' counts and shares take in part of that weight.", "The d shell of Ce is wide enough to take in part of the neighbours' states, so its weight in the filled states and at the Fermi level can be too high.", "These states are calculated without spin–orbit coupling, which would split Ce 4f and Ir 5d.", "The remaining notes are on the crystal's structure and ground state.", "r²SCAN leaves the 4f electron of trivalent Ce at the Fermi level, which can make an insulator a metal. A partly filled 4f shell has several states in r²SCAN, and a calculation can end in one that is up to 0.1 eV per atom above the lowest.", "r²SCAN can give a metal moments that are too large, or that the real one lacks, and can choose the wrong order."], "caution": "The crystal's structure or ground state is in some doubt; see the notes after the results.", "structure": {"origin_choice": 2, "cell": {"a": 6.041, "b": 9.397, "c": 10.608}, "sites": [["Ce", "8a", 0.125, 0.125, 0.125], ["Ir", "16g", 0.125, 0.125, 0.4947], ["B", "16f", 0.125, 0.4466, 0.125]], "relaxed_in": "r²SCAN", "starting_structure": "a measured one from the Crystallography Open Database"}, "values": {"filled_shells": {"Ce 5d": {"electrons_per_atom": 2.0, "centre_eV": -3.33, "lower_mark_eV": -8.1, "upper_mark_eV": -0.4}, "Ce 4f": {"electrons_per_atom": 1.2, "centre_eV": -0.53, "lower_mark_eV": -2.8, "upper_mark_eV": -0.1}, "Ir 5d": {"electrons_per_atom": 7.8, "centre_eV": -4.12, "lower_mark_eV": -7.2, "upper_mark_eV": -2.0}, "B 2p": {"electrons_per_atom": 2.4, "centre_eV": -4.47, "lower_mark_eV": -7.0, "upper_mark_eV": -1.4}}, "states_at_the_fermi_level_per_eV_per_atom": 0.53, "mean_states_per_eV_per_atom_in_ranges_from_the_fermi_level": {"−1.5 to 0 eV": 0.4, "−0.3 to 0 eV": 0.65, "0 to 0.3 eV": 0.53, "0 to 1.5 eV": 1.48}, "shares_at_the_fermi_level_percent": {"Ce 4f": 33, "Ce 5d": 25, "Ir 5d": 21, "B 2p": 13, "the rest": 8}, "states_at_the_fermi_level_per_eV_per_atom_of_its_element": {"Ce 5d": 0.65, "Ce 4f": 0.87, "Ir 5d": 0.28, "B 2p": 0.17}}, "ground_state": {"method": "r²SCAN", "program": "our DFT code", "energy_above_hull_meV_per_atom": 0, "magnetic_order": "ferromagnetic", "kind_of_order_is_decided_in_this_method": false}, "notes_on_the_results": {"notes": ["Within 1.5 eV of the Fermi level the density of states, per eV and atom and averaged over about 0.1 eV, is highest (3.69) at +1.40 eV. Within 1.5 eV of the Fermi level it is lowest (0.23) at −1.25 eV.", "The remaining notes are on the crystal's structure and ground state.", "The magnetic order is undecided, since the lowest states are too close to rank with confidence."]}, "run_times": {"this_property": ["Our DFT code, r²SCAN single point with density of states (10 atoms, 8×8×8 k-mesh, 14×14×14 k-mesh for the density of states, spin-polarised): 90 s on 16 vCPUs (AMD EPYC)."]}}